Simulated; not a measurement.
{"formula": "Rb3Na2ScF9", "space_group": "P-3m1", "property": "plasma frequency and Fermi velocity", "method": {"name": "r²SCAN", "program": "The DFT code and BoltzTraP2 26.3.1", "known_error": "In our tests on 28 metals, its plasma frequencies missed the measured ones by 13% in the median and were mostly too high, most of all in the magnets Fe and FeSn, at 1.7 and 2.6 times the measured."}, "notes": ["BoltzTraP2 interpolated the bands from 238 irreducible k-points. The sums over the Fermi surface are at 300 K, without spin–orbit coupling. The plasma frequency is Drude's, unscreened. All electrons are taken to have one mean free path λ, which isn't calculated. Correlations that make electrons heavier are left out.", "These are the figures of the magnetic order that is given, and can change much with that order.", "The remaining notes are on the crystal's structure and ground state.", "r²SCAN can give a metal moments that are too large, or that the real one lacks, and can choose the wrong order."], "caution": "Some of these results are doubtful; see the notes after them.", "structure": {"cell": {"a": 6.019, "c": 7.673}, "sites": [["Rb", "1a", 0, 0, 0], ["Rb", "2d", "1/3", "2/3", 0.3256], ["Na", "2d", "1/3", "2/3", 0.8125], ["Sc", "1b", 0, 0, 0.5], ["F", "3e", 0.5, 0, 0], ["F", "6i", 0.1572, 0.8428, 0.6519]], "relaxed_in": "r²SCAN", "starting_structure": "a calculated one from the Alexandria database"}, "values": {"plasma_frequency_eV": 0.59, "rms_fermi_velocity_1e5_m_per_s": 0.82, "resistivity_times_mean_free_path_1e-16_ohm_m2": 143, "lowest_plasma_frequency_eV": 0.02, "highest_plasma_frequency_eV": 0.73, "resistivity_times_mean_free_path_along_best_axis_1e-16_ohm_m2": 95.1, "resistivity_times_mean_free_path_along_worst_axis_1e-16_ohm_m2": null, "spin_polarisation_of_current_percent": -100}, "ground_state": {"method": "r²SCAN", "program": "dft", "energy_above_hull_meV_per_atom": 39, "magnetic_order": "ferromagnetic", "kind_of_order_is_decided_in_this_method": false}, "notes_on_the_results": {"notes": ["The plasma frequency is 0.73 eV in the ab plane and 0.02 along c, with a root mean square of 0.59.", "The resistivity times λ is 95.1 × 10⁻¹⁶ Ω m² in the ab plane and over 100000 along c, with a harmonic mean of 143. A product of over 999 isn't given as a value, since it is only rough, and the k-mesh's noise can make it far too low.", "The mean plasma frequency is 0.00 eV for the majority spin and 0.59 eV for the minority spin, which add in squares. In these sums the two spins have 0.00 and 0.32 states per eV and atom. With one relaxation time, the current's spin polarisation is 100%, in favour of the minority spin.", "A plasma frequency under 0.2 eV may be mostly the k-mesh's noise.", "The remaining notes are on the crystal's structure and ground state.", "The magnetic order is undecided, since the lowest states are too close to rank with confidence.", "The ground state's Fermi level lies about 0.1 eV below a gap of about 7.5 eV, with 1 hole between them for every 15 atoms. The crystal's carriers and moments are those of holes in its anions' p bands. A functional without exact exchange spreads such holes too far, and so can a hybrid on the same symmetric structure. A real crystal would probably trap them, on single anions or in bonds between two, and not be a magnetic metal."]}, "run_times": {"this_property": ["r²SCAN single point with band energies, 5 runs (15 atoms, 486 k-points, spin-polarised): from 29 s (bands at 50 k-points) to 39 s (bands at 320 k-points) on 16 vCPUs (Intel Xeon), summing to 2.8 min.", "BoltzTraP2, band interpolation and Boltzmann transport, 3 runs (15 atoms, 14 bands): from 4 s (50 irreducible k-points) to 6 s (238 irreducible k-points) on 4 vCPUs (AMD EPYC), summing to 14 s.", "Together these used 45 vCPU-minutes."]}}